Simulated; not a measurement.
{"formula": "Hg2NiTeO6", "space_group": "R-3", "property": "magnetic ordering temperature, exchange couplings and magnons", "method": {"name": "r²SCAN+U (U = 2.4 eV on Ni) fit to collinear orders' energies, with a classical Monte Carlo", "program": "The DFT code and UppASD 6.0.2", "known_error": "On oxides and fluorides with a U it was mostly too low, and came within a quarter of the measured ordering temperature for 7 of 9 in our first test but only 1 of 11 in a second, where it gave 0.1 to 2 times the measured one, and it was far too high for a ferromagnetic iodide."}, "notes": ["These values belong to the calculated collinear order, which may well not be the real one, and another order would have others.", "The couplings are from the energies of collinear orders, with the relaxed crystal held. 12 runs were made, in cells of up to 40 atoms. The k-meshes have 45 to 96 points.", "The Curie–Weiss temperature is much rougher than an ordering temperature, and can have the wrong sign where couplings compete.", "A coupling's neighbours are the number of such pairs that an atom of its first site has, on average.", "With the same couplings, quantum spins S would have mean-field and Curie–Weiss temperatures (S + 1)/S times as large as these classical ones.", "With a U the couplings and magnons may still be too strong. Classical spins order too low, which can hide that in the temperature.", "The values leave out spin–orbit coupling.", "The remaining notes are on the crystal's structure and ground state.", "In our tests on oxides of divalent Mn or Ni, the gap in r²SCAN with a U was mostly too narrow, by up to 1.8 eV.", "r²SCAN+U can choose the wrong magnetic order, or give one to a crystal that really has none."], "caution": "Some of these results are doubtful; see the notes after them.", "structure": {"cell": {"a": 5.495, "c": 13.645}, "sites": [["Hg", "6c", 0, 0, 0.25], ["Ni", "3a", 0, 0, 0], ["Te", "3b", 0, 0, 0.5], ["O", "18f", 0.0171, 0.4135, 0.2481]], "relaxed_in": "r²SCAN+U (U = 2.4 eV on Ni)", "starting_structure": "a calculated one from the Alexandria database"}, "values": {"neel_temperature_K": null, "mean_field_temperature_K": null, "curie_weiss_temperature_K": -38, "model_keeps_the_order": null, "magnon_bandwidth_meV": null, "mean_spins_with_what_they_induce_μB": {"Ni": 2.0}, "chief_couplings": [{"pair": "Ni–Ni", "distance_Å": 5.49, "neighbours": 6, "spins": "67% opposed", "J_meV": -0.61}, {"pair": "Ni–Ni", "distance_Å": 5.55, "neighbours": 6, "spins": "67% opposed", "J_meV": -1.13}, {"pair": "Ni–Ni", "distance_Å": 7.81, "neighbours": 6, "spins": "parallel", "J_meV": 0.11}]}, "ground_state": {"method": "r²SCAN+U", "program": "dft", "energy_above_hull_meV_per_atom": 39, "magnetic_order": "antiferromagnetic"}, "notes_on_the_results": {"notes": ["They are fitted to E = −Σ J e·e over pairs of unit vectors, so a positive J favours parallel spins. There are 3 couplings, out to 7.8 Å, which take in those of longer bonds. The fit misses the energies by 0.03 meV per spin, where those energies span 7.0 meV per spin.", "All of one atom's couplings add up to: Ni +4.12 meV. In such a sum each counts as positive where it favours this order. In the model, parallel spins lie 6.9 meV per spin above this order, with the structure held.", "Cooled in UppASD, the model ends in a spiral or canted state, 0.03 meV per spin below this order. That gain is 1.4% of the cooled state's energy. In that state the Ni–Ni pairs at 5.55 Å that are parallel in this order have a mean cosine of −0.94, and the Ni–Ni pairs at 5.55 Å that are opposed in this order have a mean cosine of −0.20. The gain is under twice what the fit misses its own energies by, so it doesn't show which state is really lower.", "In a classical Monte Carlo (UppASD) the cooled state orders at 6.1 K, against 16 K in mean field. Since that state isn't the collinear order that was calculated, neither of its temperatures is given as a value."]}, "run_times": {"this_property": ["r²SCAN+U single point, 12 runs (spin-polarised): from 10 s (20 atoms, 81 k-points) to 65 s (40 atoms, 45 k-points) on 16 vCPUs (Intel Xeon), summing to 7.2 min.", "UppASD, classical Heisenberg Monte Carlo temperature scan with the model's ground state (2 spins and 18 couplings per cell, supercells of some thousands of spins): 32 s on 16 vCPUs (Intel Xeon).", "Together these used 2.0 vCPU-hours."]}}